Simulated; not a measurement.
{"formula": "C5H3CuIN3S", "space_group": "P2_1/c", "property": "relaxed structure and formation energy", "method": {"name": "r²SCAN+rVV10", "program": "dft", "known_error": "On molecular and organic crystals with hydrogen in our tests, none with a Hubbard U, it put 14 formation energies 0.1 eV per atom below their measured enthalpies, and made volumes 5% too small, on average. Its competing phases and elements may have used any of our builds. Put on one zero, their energies agreed within 0.13 meV per atom in nine of ten, but about one magnetic run in fifty ended in another state."}, "notes": ["The values with spin–orbit coupling rest on a further run, with no atom moved. All the others leave it out.", "The hull is built from a list of measured and predicted phases of these elements, in the same method. Most of those were relaxed by a learned potential and then loosely by DFT, which in a few left the potential's cell as it was.", "In our tests the cohesive energies of 22 transition metals missed by 0.4 eV per atom on average, and a compound carries its elements' errors in proportion.", "The formation energy leaves out zero-point energy, which matters with so much hydrogen.", "An organic compound can lie far above the hull and still keep, since its bonds change only over high barriers.", "The groups are judged by their atoms' distances, and leave out bonds to metals.", "A label such as C1 counts that element's sites, in the structure's order.", "The formation energy is relative to fcc Cu, graphite, N₂ molecules, H₂ molecules, orthorhombic S₈ and solid I₂.", "Our list of phases has no other structure of this formula, so none was compared.", "r²SCAN+rVV10 puts Cu's and Ag's filled d levels too high, so such a compound's gap is typically 0.6 to 1.1 eV too narrow, and can close."], "values": {"formation_energy_eV_per_atom": 0.134, "energy_above_hull_meV_per_atom": 345, "cohesive_energy_eV_per_atom": 4.77, "band_gap_eV": 1.34, "gap_is_direct": false, "least_direct_gap_eV": 1.37, "density_g_per_cm3": 2.64, "volume_Å3_per_atom": 14.69, "magnetic_order": "none", "formation_energy_with_spin_orbit_eV_per_atom": 0.135, "band_gap_with_spin_orbit_eV": 1.33, "least_direct_gap_with_spin_orbit_eV": 1.36, "covalent_groups_of_non_metals_per_formula_unit": {"CNS": 1, "C4H3IN2": 1}, "dimensions_of_bonding": 2, "is_polar": false, "nearest_neighbours_Å": {"C–H": 1.08, "C–N": 1.17, "C–S": 1.64, "Cu–N": 1.88, "C–I": 2.1}, "neighbours": {"Cu": "2 N at 1.88 and 1.98 Å (127° apart), 2 S at 2.37 and 2.38 Å and 1 Cu at 2.70 Å [CuN₂S₂ tetrahedron, angles 101 to 127°]", "C1": "1 N at 1.17 Å and 1 S at 1.64 Å (N–C–S 179°)", "C2, C3 and C4": "1 H at 1.08 to 1.09 Å, 1 N at 1.33 to 1.34 Å and 1 C at 1.39 Å (N–C–C 121 to 122°)", "C5": "1 N at 1.32 Å, 1 C at 1.39 Å (N–C–C 123°) and 1 I at 2.10 Å", "N1": "1 C at 1.17 Å and 1 Cu at 1.88 Å (C–N–Cu 173°)", "N2": "2 C at 1.34 Å (117° apart) and 1 Cu at 1.98 Å", "N3": "2 C at 1.32 and 1.33 Å (117° apart)", "H1, H2 and H3": "1 C at 1.08 to 1.09 Å", "S": "1 C at 1.64 Å and 2 Cu at 2.37 and 2.38 Å", "I": "1 C at 2.10 Å"}, "lowest_mixture_of_other_formulas": [{"formula": "C", "share_of_atoms": 0.357}, {"formula": "NH4I", "space_group": "P4/nmm", "share_of_atoms": 0.268, "formation_energy_eV_per_atom": -0.499, "structure_is_from": "the Materials Project"}, {"formula": "N2", "space_group": "P4_2/mnm", "share_of_atoms": 0.161, "formation_energy_eV_per_atom": -0.047, "structure_is_from": "the Materials Project"}, {"formula": "CuS", "space_group": "R-3m", "share_of_atoms": 0.143, "formation_energy_eV_per_atom": -0.291, "structure_is_from": "our own calculations"}, {"formula": "NH4I3", "space_group": "Pnma", "share_of_atoms": 0.071, "formation_energy_eV_per_atom": -0.387, "structure_is_from": "the Materials Project"}], "energy_above_that_mixture_meV_per_atom": 345}, "measured": ["Measured at an unlisted temperature: a = 10.622 Å, b = 7.653 Å, c = 11.102 Å and β = 104.80° (Näther et al., Acta Crystallographica E, 2005; COD 2205007). The relaxed volume is 5.7% smaller. In the measured cell, the relaxed fractional coordinates put every atom but H within 0.11 Å of its measured place, and every H within 0.26 Å. A measured place of H is often rough, above all where it was found with X-rays, which hardly see H and put it too near the atom that it is bonded to.", "Measured: volume 15.58 Å³/atom (293 K, diffraction)."], "structure": {"cell": {"a": 10.358, "b": 7.543, "c": 10.98, "beta": 106.46}, "sites": [["Cu", "4e", 0.0496, 0.1494, 0.0635], ["C", "4e", 0.0647, 0.7057, 0.7293], ["C", "4e", 0.2114, 0.0744, 0.4919], ["C", "4e", 0.2622, 0.1457, 0.9392], ["C", "4e", 0.3018, 0.0051, 0.4326], ["C", "4e", 0.3529, 0.2187, 0.881], ["N", "4e", 0.0148, 0.7537, 0.8068], ["N", "4e", 0.1922, 0.2501, 0.4959], ["N", "4e", 0.3734, 0.1087, 0.3775], ["H", "4e", 0.1548, 0.5106, 0.0375], ["H", "4e", 0.2454, 0.004, 0.9397], ["H", "4e", 0.3181, 0.6369, 0.9301], ["S", "4e", 0.1359, 0.6405, 0.6211], ["I", "4e", 0.4632, 0.0516, 0.7941]], "relaxed_in": "r²SCAN+rVV10", "before_relaxation": {"source": "a measured one from the Crystallography Open Database", "space_group": "P2_1/c", "cell": {"a": 10.622, "b": 7.653, "c": 11.102, "beta": 104.8}, "sites": [["Cu", "4e", 0.0522, 0.1535, 0.0663], ["C", "4e", 0.061, 0.7002, 0.7263], ["C", "4e", 0.2148, 0.0703, 0.493], ["C", "4e", 0.2638, 0.1568, 0.94], ["C", "4e", 0.3041, 0.0036, 0.4352], ["C", "4e", 0.3546, 0.2275, 0.8837], ["N", "4e", 0.0127, 0.7446, 0.8035], ["N", "4e", 0.1934, 0.2421, 0.4956], ["N", "4e", 0.3754, 0.1042, 0.3804], ["H", "4e", 0.1684, 0.5055, 0.031], ["H", "4e", 0.2518, 0.0364, 0.9389], ["H", "4e", 0.3153, 0.6169, 0.9343], ["S", "4e", 0.1317, 0.6387, 0.6174], ["I", "4e", 0.4632, 0.0638, 0.7981]]}}, "notes_on_the_results": {"notes": ["DFT reaches this structure both by itself and after a learned potential has taken the relaxation's first steps. No distortion of lower symmetry was looked for, except any that an order of spins or orbitals brings, so the crystal may be unstable against one.", "Its volume ends 6% smaller than in the measured structure from which it began. The calculation leaves out thermal and zero-point expansion.", "Through its 2 N and 2 S, Cu shares an edge with 1 Cu. That count leaves out C and I.", "The strongest bonds, judged by their lengths, form layers, and the shortest contact between those is N–I at 3.11 Å.", "The CuS in the mixture lies 8 meV per atom below a measured form, which is in space group P6_3/mmc (COD 9009723).", "The relaxed crystal is itself among the listed phases, and the Materials Project or the COD lists a sample in its space group.", "No moments survive from a start with parallel spins.", "The band gap is indirect, from the zone-boundary point k = (0.5, 0, 0) to the zone-boundary point k = (0.5, 0, −0.5). At their nearest, the two edges' k-points lie 0.30 Å⁻¹ apart. The least direct gap lies at the zone-boundary point k = (0.5, 0, 0). Here k is in the reciprocal axes of the conventional cell."]}, "run_times": {"relaxation_and_ground_state": ["The learned potential PET-MAD, first guess at the structure, which DFT may not use (56 atoms): 33 s on 4 vCPUs (AMD EPYC).", "r²SCAN+rVV10 single point, 3 runs (56 atoms, 12 k-points): from 11 s to 23 s (spin-polarised) on 16 vCPUs (AMD EPYC), summing to 55 s.", "r²SCAN+rVV10 relaxation, 5 runs (56 atoms): from 18 s (18 k-points, 2 steps) to 58 s (12 k-points, 13 steps) on 16 vCPUs (AMD EPYC), summing to 2.6 min.", "r²SCAN+rVV10 single point with band energies, 2 runs (56 atoms, 18 k-points): 25 s (bands at 28 k-points) and 41 s (bands at 59 k-points) on 16 vCPUs (AMD EPYC).", "r²SCAN+rVV10+SOC single point with band energies (56 atoms, 12 k-points, bands at 14 k-points): 54 s on 16 vCPUs (AMD EPYC).", "Together these used 91 vCPU-minutes."]}}